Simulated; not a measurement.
{"material": "amorphous ScYO₃ on 4H-SiC", "family": "amorphous insulators on GaN and silicon carbide", "design": {"channel": "4H-SiC", "host": "Y", "guest": "Sc", "share": 0.5, "nitrogen": 0}, "what": "one periodic stack of partly crystallised ScYO₃ and 4H-SiC(0001), with two interfaces", "formula": "Sc19Y19C120H24O69Si120", "method": "Quenched from the melt with the learned potential PET-MAD, and partly relaxed in r²SCAN with the channel's inner planes held. The barriers use this stack's line-up, HSE06 edges for the channel, and dielectric-dependent PBE0 edges for the vibrating glass. The channel is two mirrored halves, whose backs are capped with hydrogen and face each other across a gap.", "check_against_measurements": {"summary": "Barriers for holes were compared with 18 photoemission values from three groups, mostly of simple oxides on GaN. A change of insulator within one group's values was 0.63 eV off, against 1.03 eV for predicting no change, but among the metal oxides alone it was hardly better than predicting no change. Barriers for electrons failed the same check (1.6 eV off, no better than no change), and oxynitrides, the interface's own dipole and the other properties are unchecked.", "properties": {"barrier for holes": {"bar": "missed, with an error in a change of 0.63 eV, where 0.5 was allowed and predicting no change gives 1.03", "least_change_taken_as_resolved": "0.65 eV"}}, "failed": {"barrier for electrons": "an error in a change of 1.63 eV, against a bar of 0.50 and 1.60 for predicting no change"}}, "known_limit": "Against 12 measured cases on GaN and SiC, ten of this method's conduction edges were within about 0.8 eV, as often high as low. MgO's was about 3 eV too low, and that of an oxide of Al and Ti 1.5 eV too high. So a change in the barrier for electrons between insulators was no better than predicting none.", "caveats": ["By our own rule, a cell is partly crystallised if its cations' strongest Bragg peak is over half a perfect crystal's. Glassy ones have 0.15 to 0.4 of it, and some lie between.", "The hybrid's gaps of these glasses can miss those of real films by about 2 eV either way. Silica's is 9.9 eV against a measured 8.9 (Afanas'ev and Stesmans, 2000), and MgO's barriers on GaN are 2.3 eV for holes and 0.1 for electrons, against a measured 1.2 and 2.8 (Supardan and colleagues, 2019)."], "quench_ps": 13.8, "partly_crystallised": true, "strongest_bragg_peak_of_the_cations": 0.744, "barriers_ev": {"electrons": 0.317, "holes": 2.428}, "r2scan_gap_at_one_k_point_ev": 2.354, "largest_force_left_ev_angstrom": 0.068, "structure_from_learned_potential": {"lattice_angstrom": [[9.228, 5.328, 0.0], [-9.228, 5.328, 0.0], [0.0, 0.0, 44.213]], "sites_fractional": [["Si", 0.0079, 0.5034, 0.6199], ["Si", 0.1659, 0.8326, 0.6221], ["Si", 0.9934, 0.9924, 0.6206], ["Si", 0.1659, 0.3328, 0.6199], ["Si", 0.3369, 0.6753, 0.62], ["Si", 0.3258, 0.162, 0.6194], ["Si", 0.4969, 0.4931, 0.6202], ["Si", 0.6638, 0.8276, 0.6205], ["Si", 0.5046, 0.0034, 0.6201], ["Si", 0.6665, 0.3316, 0.6192], ["Si", 0.8295, 0.6608, 0.6207], ["Si", 0.837, 0.1747, 0.6193], ["C", 0.1693, 0.6709, 0.6056], ["C", 0.3327, 0.9979, 0.6067], ["C", 0.1604, 0.1628, 0.6057], ["C", 0.3336, 0.5022, 0.6068], ["C", 0.5034, 0.8362, 0.6055], ["C", 0.4967, 0.3284, 0.6055], ["C", 0.6645, 0.6621, 0.606], ["C", 0.8305, 0.9993, 0.6069], ["C", 0.6679, 0.1677, 0.6049], ["C", 0.8356, 0.4988, 0.6062], ["C", 0.9979, 0.8288, 0.6067], ["C", 0.0037, 0.3365, 0.6049], ["Si", 0.1671, 0.6678, 0.563], ["Si", 0.333, 0.9992, 0.5634], ["Si", 0.1651, 0.1658, 0.563], ["Si", 0.3333, 0.5006, 0.5634], ["Si", 0.5007, 0.8339, 0.5629], ["Si", 0.4993, 0.3324, 0.5629], ["Si", 0.6663, 0.6659, 0.5632], ["Si", 0.8327, 0.9998, 0.5634], ["Si", 0.6666, 0.1666, 0.5626], ["Si", 0.8339, 0.5, 0.5632], ["Si", 0.9998, 0.8323, 0.5634], ["Si", 0.0008, 0.334, 0.5626], ["C", 0.1667, 0.5, 0.5488], ["C", 0.3333, 0.8333, 0.5488], ["C", 0.1667, 1.0, 0.5488], ["C", 0.3333, 0.3333, 0.5488], ["C", 0.5, 0.6667, 0.5488], ["C", 0.5, 0.1667, 0.5488], ["C", 0.6667, 0.5, 0.5488], ["C", 0.8333, 0.8333, 0.5488], ["C", 0.6667, 1.0, 0.5488], ["C", 0.8333, 0.3333, 0.5488], ["C", 0.0, 0.6667, 0.5488], ["C", 0.0, 0.1667, 0.5488], ["Si", 0.1667, 0.5, 0.5059], ["Si", 0.3333, 0.8333, 0.5059], ["Si", 0.1667, 1.0, 0.5059], ["Si", 0.3333, 0.3333, 0.5059], ["Si", 0.5, 0.6667, 0.5059], ["Si", 0.5, 0.1667, 0.5059], ["Si", 0.6667, 0.5, 0.5059], ["Si", 0.8333, 0.8333, 0.5059], ["Si", 0.6667, 1.0, 0.5059], ["Si", 0.8333, 0.3333, 0.5059], ["Si", 0.0, 0.6667, 0.5059], ["Si", 0.0, 0.1667, 0.5059], ["C", 0.1667, 0.6667, 0.4917], ["C", 0.3333, 0.0, 0.4917], ["C", 0.1667, 0.1667, 0.4917], ["C", 0.3333, 0.5, 0.4917], ["C", 0.5, 0.8333, 0.4917], ["C", 0.5, 0.3333, 0.4917], ["C", 0.6667, 0.6667, 0.4917], ["C", 0.8333, 0.0, 0.4917], ["C", 0.6667, 0.1667, 0.4917], ["C", 0.8333, 0.5, 0.4917], ["C", 0.0, 0.8333, 0.4917], ["C", 0.0, 0.3333, 0.4917], ["Si", 0.1667, 0.6667, 0.449], ["Si", 0.3333, 0.0, 0.449], ["Si", 0.1667, 0.1667, 0.449], ["Si", 0.3333, 0.5, 0.449], ["Si", 0.5, 0.8333, 0.449], ["Si", 0.5, 0.3333, 0.449], ["Si", 0.6667, 0.6667, 0.449], ["Si", 0.8333, 0.0, 0.449], ["Si", 0.6667, 0.1667, 0.449], ["Si", 0.8333, 0.5, 0.449], ["Si", 0.0, 0.8333, 0.449], ["Si", 0.0, 0.3333, 0.449], ["C", 1.0, 0.5, 0.4349], ["C", 0.1667, 0.8333, 0.4349], ["C", 0.0, 0.0, 0.4349], ["C", 0.1667, 0.3333, 0.4349], ["C", 0.3333, 0.6667, 0.4349], ["C", 0.3333, 0.1667, 0.4349], ["C", 0.5, 0.5, 0.4349], ["C", 0.6667, 0.8333, 0.4349], ["C", 0.5, 1.0, 0.4349], ["C", 0.6667, 0.3333, 0.4349], ["C", 0.8333, 0.6667, 0.4349], ["C", 0.8333, 0.1667, 0.4349], ["Si", 1.0, 0.5, 0.392], ["Si", 0.1667, 0.8333, 0.392], ["Si", 0.0, 0.0, 0.392], ["Si", 0.1667, 0.3333, 0.392], ["Si", 0.3333, 0.6667, 0.392], ["Si", 0.3333, 0.1667, 0.392], ["Si", 0.5, 0.5, 0.392], ["Si", 0.6667, 0.8333, 0.392], ["Si", 0.5, 1.0, 0.392], ["Si", 0.6667, 0.3333, 0.392], ["Si", 0.8333, 0.6667, 0.392], ["Si", 0.8333, 0.1667, 0.392], ["C", 0.1667, 0.6667, 0.3778], ["C", 0.3333, 0.0, 0.3778], ["C", 0.1667, 0.1667, 0.3778], ["C", 0.3333, 0.5, 0.3778], ["C", 0.5, 0.8333, 0.3778], ["C", 0.5, 0.3333, 0.3778], ["C", 0.6667, 0.6667, 0.3778], ["C", 0.8333, 0.0, 0.3778], ["C", 0.6667, 0.1667, 0.3778], ["C", 0.8333, 0.5, 0.3778], ["C", 0.0, 0.8333, 0.3778], ["C", 0.0, 0.3333, 0.3778], ["H", 0.1667, 0.6667, 0.3536], ["H", 0.3333, 0.0, 0.3536], ["H", 0.1667, 0.1667, 0.3536], ["H", 0.3333, 0.5, 0.3536], ["H", 0.5, 0.8333, 0.3536], ["H", 0.5, 0.3333, 0.3536], ["H", 0.6667, 0.6667, 0.3536], ["H", 0.8333, 0.0, 0.3536], ["H", 0.6667, 0.1667, 0.3536], ["H", 0.8333, 0.5, 0.3536], ["H", 0.0, 0.8333, 0.3536], ["H", 0.0, 0.3333, 0.3536], ["Si", 0.0046, 0.5039, 0.9986], ["Si", 0.1661, 0.837, 0.9993], ["Si", 0.9989, 0.002, 0.0004], ["Si", 0.1638, 0.3312, 0.0009], ["Si", 0.3345, 0.6758, 0.0001], ["Si", 0.3315, 0.1678, 0.0004], ["Si", 0.4934, 0.5012, 0.0002], ["Si", 0.6682, 0.8358, 0.9996], ["Si", 0.4987, 0.0053, 0.9986], ["Si", 0.6654, 0.3362, 0.9994], ["Si", 0.8346, 0.6706, 0.0004], ["Si", 0.8325, 0.1708, 0.9992], ["C", 0.1667, 0.6712, 0.014], ["C", 0.3324, 0.0018, 0.0141], ["C", 0.1658, 0.1668, 0.0149], ["C", 0.3292, 0.5037, 0.0141], ["C", 0.5024, 0.8394, 0.0135], ["C", 0.4986, 0.3358, 0.0138], ["C", 0.6646, 0.6669, 0.014], ["C", 0.8329, 0.0034, 0.0139], ["C", 0.6654, 0.1695, 0.0136], ["C", 0.8348, 0.502, 0.0131], ["C", 0.0006, 0.8364, 0.0144], ["C", 0.9992, 0.3353, 0.014], ["Si", 0.1665, 0.6673, 0.0567], ["Si", 0.3332, 0.0001, 0.0568], ["Si", 0.1664, 0.1664, 0.0572], ["Si", 0.3325, 0.5009, 0.0569], ["Si", 0.5006, 0.8347, 0.0565], ["Si", 0.5, 0.3338, 0.0567], ["Si", 0.6662, 0.6666, 0.0568], ["Si", 0.8332, 0.0007, 0.0567], ["Si", 0.6663, 0.1669, 0.0565], ["Si", 0.8337, 0.5001, 0.0564], ["Si", 0.0004, 0.8339, 0.0569], ["Si", 0.9996, 0.3337, 0.0567], ["C", 0.1667, 0.5, 0.0711], ["C", 0.3333, 0.8333, 0.0711], ["C", 0.1667, 1.0, 0.0711], ["C", 0.3333, 0.3333, 0.0711], ["C", 0.5, 0.6667, 0.0711], ["C", 0.5, 0.1667, 0.0711], ["C", 0.6667, 0.5, 0.0711], ["C", 0.8333, 0.8333, 0.0711], ["C", 0.6667, 1.0, 0.0711], ["C", 0.8333, 0.3333, 0.0711], ["C", 0.0, 0.6667, 0.0711], ["C", 0.0, 0.1667, 0.0711], ["Si", 0.1667, 0.5, 0.1139], ["Si", 0.3333, 0.8333, 0.1139], ["Si", 0.1667, 1.0, 0.1139], ["Si", 0.3333, 0.3333, 0.1139], ["Si", 0.5, 0.6667, 0.1139], ["Si", 0.5, 0.1667, 0.1139], ["Si", 0.6667, 0.5, 0.1139], ["Si", 0.8333, 0.8333, 0.1139], ["Si", 0.6667, 1.0, 0.1139], ["Si", 0.8333, 0.3333, 0.1139], ["Si", 0.0, 0.6667, 0.1139], ["Si", 0.0, 0.1667, 0.1139], ["C", 0.1667, 0.6667, 0.1282], ["C", 0.3333, 0.0, 0.1282], ["C", 0.1667, 0.1667, 0.1282], ["C", 0.3333, 0.5, 0.1282], ["C", 0.5, 0.8333, 0.1282], ["C", 0.5, 0.3333, 0.1282], ["C", 0.6667, 0.6667, 0.1282], ["C", 0.8333, 0.0, 0.1282], ["C", 0.6667, 0.1667, 0.1282], ["C", 0.8333, 0.5, 0.1282], ["C", 0.0, 0.8333, 0.1282], ["C", 0.0, 0.3333, 0.1282], ["Si", 0.1667, 0.6667, 0.1709], ["Si", 0.3333, 0.0, 0.1709], ["Si", 0.1667, 0.1667, 0.1709], ["Si", 0.3333, 0.5, 0.1709], ["Si", 0.5, 0.8333, 0.1709], ["Si", 0.5, 0.3333, 0.1709], ["Si", 0.6667, 0.6667, 0.1709], ["Si", 0.8333, 0.0, 0.1709], ["Si", 0.6667, 0.1667, 0.1709], ["Si", 0.8333, 0.5, 0.1709], ["Si", 0.0, 0.8333, 0.1709], ["Si", 0.0, 0.3333, 0.1709], ["C", 1.0, 0.5, 0.185], ["C", 0.1667, 0.8333, 0.185], ["C", 0.0, 0.0, 0.185], ["C", 0.1667, 0.3333, 0.185], ["C", 0.3333, 0.6667, 0.185], ["C", 0.3333, 0.1667, 0.185], ["C", 0.5, 0.5, 0.185], ["C", 0.6667, 0.8333, 0.185], ["C", 0.5, 1.0, 0.185], ["C", 0.6667, 0.3333, 0.185], ["C", 0.8333, 0.6667, 0.185], ["C", 0.8333, 0.1667, 0.185], ["Si", 1.0, 0.5, 0.2278], ["Si", 0.1667, 0.8333, 0.2278], ["Si", 0.0, 0.0, 0.2278], ["Si", 0.1667, 0.3333, 0.2278], ["Si", 0.3333, 0.6667, 0.2278], ["Si", 0.3333, 0.1667, 0.2278], ["Si", 0.5, 0.5, 0.2278], ["Si", 0.6667, 0.8333, 0.2278], ["Si", 0.5, 1.0, 0.2278], ["Si", 0.6667, 0.3333, 0.2278], ["Si", 0.8333, 0.6667, 0.2278], ["Si", 0.8333, 0.1667, 0.2278], ["C", 0.1667, 0.6667, 0.2421], ["C", 0.3333, 0.0, 0.2421], ["C", 0.1667, 0.1667, 0.2421], ["C", 0.3333, 0.5, 0.2421], ["C", 0.5, 0.8333, 0.2421], ["C", 0.5, 0.3333, 0.2421], ["C", 0.6667, 0.6667, 0.2421], ["C", 0.8333, 0.0, 0.2421], ["C", 0.6667, 0.1667, 0.2421], ["C", 0.8333, 0.5, 0.2421], ["C", 0.0, 0.8333, 0.2421], ["C", 0.0, 0.3333, 0.2421], ["H", 0.1667, 0.6667, 0.2663], ["H", 0.3333, 0.0, 0.2663], ["H", 0.1667, 0.1667, 0.2663], ["H", 0.3333, 0.5, 0.2663], ["H", 0.5, 0.8333, 0.2663], ["H", 0.5, 0.3333, 0.2663], ["H", 0.6667, 0.6667, 0.2663], ["H", 0.8333, 0.0, 0.2663], ["H", 0.6667, 0.1667, 0.2663], ["H", 0.8333, 0.5, 0.2663], ["H", 0.0, 0.8333, 0.2663], ["H", 0.0, 0.3333, 0.2663], ["O", 0.4522, 0.0707, 0.8392], ["O", 0.1675, 0.8392, 0.9617], ["O", 0.6605, 0.3314, 0.962], ["O", 0.3291, 0.1676, 0.9631], ["Sc", 0.3583, 0.8791, 0.6872], ["Sc", 0.741, 0.5138, 0.869], ["O", 0.8414, 0.6832, 0.9637], ["Sc", 0.9146, 0.9397, 0.7475], ["Y", 0.4905, 0.2902, 0.8149], ["O", 0.8695, 0.7741, 0.7785], ["O", 0.8236, 0.1778, 0.9005], ["Sc", 0.6272, 0.6322, 0.686], ["O", 0.8516, 0.6688, 0.8383], ["O", 0.8575, 0.1891, 0.8355], ["O", 0.8276, 0.6372, 0.9064], ["O", 0.8445, 0.1988, 0.6557], ["O", 0.4962, 0.911, 0.7821], ["O", 0.6366, 0.4514, 0.7793], ["Y", 0.4523, 0.4322, 0.7488], ["O", 0.6675, 0.33, 0.6562], ["Y", 0.7363, 0.0187, 0.6848], ["O", 0.4747, 0.502, 0.9634], ["O", 0.9774, 0.4708, 0.8838], ["Y", 0.6677, 0.6578, 0.8095], ["O", 0.1559, 0.8114, 0.9029], ["O", 0.3182, 0.691, 0.8976], ["O", 0.3418, 0.7017, 0.6568], ["O", 0.1491, 0.3076, 0.9045], ["O", 0.5866, 0.6592, 0.7648], ["Y", 0.826, 0.009, 0.9299], ["O", 0.6301, 0.4608, 0.7142], ["Sc", 0.489, 0.1924, 0.9323], ["O", 0.3897, 0.0533, 0.7141], ["O", 0.2671, 0.1894, 0.8425], ["Sc", 0.3245, 0.3544, 0.8733], ["O", 0.0296, 0.5108, 0.6566], ["O", 0.1669, 0.3321, 0.6572], ["O", 0.6271, 0.8279, 0.8301], ["O", 0.1872, 0.4046, 0.8481], ["O", 0.4519, 0.5265, 0.9032], ["Sc", 0.9775, 0.7924, 0.6874], ["Y", 0.8536, 0.4147, 0.6884], ["Y", 0.6444, 0.1584, 0.8701], ["O", 0.4952, 0.476, 0.6571], ["O", 0.179, 0.8327, 0.7744], ["Y", 0.0889, 0.5975, 0.75], ["O", 0.731, 0.208, 0.7816], ["O", 0.7091, 0.3484, 0.8392], ["O", 0.4379, 0.5769, 0.7116], ["O", 0.3042, 0.2463, 0.7205], ["O", 0.1643, 0.8333, 0.66], ["O", 0.4453, 0.0229, 0.9028], ["Sc", 0.7786, 0.6017, 0.7479], ["O", 0.2734, 0.7113, 0.7196], ["O", 0.8187, 0.6509, 0.6584], ["Y", 0.2617, 0.0168, 0.8729], ["O", 0.0807, 0.9517, 0.7171], ["Y", 0.5139, 0.7101, 0.8721], ["Sc", 0.9988, 0.8057, 0.9304], ["O", 0.7925, 0.0109, 0.7671], ["Y", 0.5631, 0.0966, 0.7471], ["Sc", 0.3324, 0.8477, 0.9328], ["O", 0.0382, 0.4142, 0.7183], ["Sc", 0.3447, 0.9323, 0.8042], ["Y", 0.4818, 0.2613, 0.6866], ["Sc", 0.0029, 0.3011, 0.8727], ["Y", 0.4798, 0.756, 0.7443], ["O", 0.338, 0.6947, 0.9627], ["O", 0.8311, 0.1766, 0.9621], ["Sc", 0.2381, 0.0519, 0.7479], ["O", 0.4846, 0.0113, 0.9613], ["O", 0.0947, 0.083, 0.7724], ["Sc", 0.0048, 0.7455, 0.8062], ["O", 0.0161, 0.5039, 0.9617], ["O", 0.5157, 0.0097, 0.6573], ["O", 0.4057, 0.1187, 0.7786], ["O", 0.6532, 0.3212, 0.901], ["O", 0.0002, 0.0037, 0.9631], ["O", 0.0325, 0.9884, 0.9082], ["O", 0.0336, 0.3657, 0.7804], ["Y", 0.2295, 0.5221, 0.6872], ["O", 0.1832, 0.806, 0.8383], ["Y", 0.8452, 0.3644, 0.9311], ["Sc", 0.1706, 0.1624, 0.9342], ["Y", 0.6533, 0.6428, 0.9336], ["Sc", 0.9065, 0.2323, 0.7453], ["Y", 0.1438, 0.2608, 0.8061], ["O", 0.6588, 0.8131, 0.6579], ["Y", 0.2843, 0.5063, 0.9346], ["O", 0.5519, 0.9269, 0.7142], ["O", 0.9807, 0.9716, 0.6578], ["O", 0.546, 0.4991, 0.8493], ["Y", 0.1235, 0.1491, 0.6878], ["O", 0.6755, 0.8229, 0.9029], ["O", 0.933, 0.5574, 0.7859], ["Sc", 0.8604, 0.3617, 0.8073], ["O", 0.3375, 0.2067, 0.9042], ["O", 0.6774, 0.8346, 0.9627], ["O", 0.1644, 0.3174, 0.964], ["O", 0.7454, 0.2218, 0.7171], ["Sc", 0.7044, 0.0136, 0.8047], ["O", 0.3566, 0.3791, 0.7925], ["O", 0.9299, 0.1002, 0.7153], ["Sc", 0.1447, 0.6662, 0.8744], ["O", 0.7928, 0.768, 0.7152], ["O", 0.3052, 0.1563, 0.6562], ["O", 0.9411, 0.618, 0.7187]]}, "structure_after_r2scan": {"lattice_angstrom": [[9.228, 5.328, 0.0], [-9.228, 5.328, 0.0], [0.0, 0.0, 44.213]], "sites_fractional": [["Si", 0.0065, 0.5008, 0.6199], ["Si", 0.166, 0.831, 0.6217], ["Si", 0.993, 0.9914, 0.6206], ["Si", 0.1646, 0.3298, 0.62], ["Si", 0.3355, 0.6719, 0.6198], ["Si", 0.3273, 0.1613, 0.619], ["Si", 0.4958, 0.4919, 0.6194], ["Si", 0.6625, 0.8256, 0.6203], ["Si", 0.5026, 0.0025, 0.62], ["Si", 0.6673, 0.3311, 0.6189], ["Si", 0.8284, 0.6594, 0.6202], ["Si", 0.8347, 0.171, 0.6196], ["C", 0.1683, 0.6684, 0.6057], ["C", 0.3318, 0.9967, 0.6063], ["C", 0.1608, 0.1613, 0.6059], ["C", 0.3317, 0.4997, 0.6066], ["C", 0.5018, 0.8347, 0.6058], ["C", 0.4974, 0.3276, 0.6053], ["C", 0.6637, 0.661, 0.6056], ["C", 0.8299, 0.9975, 0.6069], ["C", 0.6672, 0.1661, 0.605], ["C", 0.8356, 0.498, 0.606], ["C", 0.9977, 0.8281, 0.6068], ["C", 0.0018, 0.3334, 0.6052], ["Si", 0.1669, 0.6673, 0.5631], ["Si", 0.3328, 0.9989, 0.5632], ["Si", 0.165, 0.1655, 0.563], ["Si", 0.3328, 0.5001, 0.5633], ["Si", 0.5005, 0.8338, 0.563], ["Si", 0.4995, 0.3321, 0.5628], ["Si", 0.6661, 0.6657, 0.563], ["Si", 0.8325, 0.9996, 0.5634], ["Si", 0.6666, 0.1664, 0.5627], ["Si", 0.8341, 0.4998, 0.5631], ["Si", 0.9998, 0.8322, 0.5634], ["Si", 0.0004, 0.3334, 0.5628], ["C", 0.1667, 0.5, 0.5488], ["C", 0.3333, 0.8333, 0.5488], ["C", 0.1667, 1.0, 0.5488], ["C", 0.3333, 0.3333, 0.5488], ["C", 0.5, 0.6667, 0.5488], ["C", 0.5, 0.1667, 0.5488], ["C", 0.6667, 0.5, 0.5488], ["C", 0.8333, 0.8333, 0.5488], ["C", 0.6667, 1.0, 0.5488], ["C", 0.8333, 0.3333, 0.5488], ["C", 0.0, 0.6667, 0.5488], ["C", 0.0, 0.1667, 0.5488], ["Si", 0.1667, 0.5, 0.5059], ["Si", 0.3333, 0.8333, 0.5059], ["Si", 0.1667, 1.0, 0.5059], ["Si", 0.3333, 0.3333, 0.5059], ["Si", 0.5, 0.6667, 0.5059], ["Si", 0.5, 0.1667, 0.5059], ["Si", 0.6667, 0.5, 0.5059], ["Si", 0.8333, 0.8333, 0.5059], ["Si", 0.6667, 1.0, 0.5059], ["Si", 0.8333, 0.3333, 0.5059], ["Si", 0.0, 0.6667, 0.5059], ["Si", 0.0, 0.1667, 0.5059], ["C", 0.1667, 0.6667, 0.4917], ["C", 0.3333, 0.0, 0.4917], ["C", 0.1667, 0.1667, 0.4917], ["C", 0.3333, 0.5, 0.4917], ["C", 0.5, 0.8333, 0.4917], ["C", 0.5, 0.3333, 0.4917], ["C", 0.6667, 0.6667, 0.4917], ["C", 0.8333, 0.0, 0.4917], ["C", 0.6667, 0.1667, 0.4917], ["C", 0.8333, 0.5, 0.4917], ["C", 0.0, 0.8333, 0.4917], ["C", 0.0, 0.3333, 0.4917], ["Si", 0.1667, 0.6667, 0.449], ["Si", 0.3333, 0.0, 0.449], ["Si", 0.1667, 0.1667, 0.449], ["Si", 0.3333, 0.5, 0.449], ["Si", 0.5, 0.8333, 0.449], ["Si", 0.5, 0.3333, 0.449], ["Si", 0.6667, 0.6667, 0.449], ["Si", 0.8333, 0.0, 0.449], ["Si", 0.6667, 0.1667, 0.449], ["Si", 0.8333, 0.5, 0.449], ["Si", 0.0, 0.8333, 0.449], ["Si", 0.0, 0.3333, 0.449], ["C", 1.0, 0.5, 0.4349], ["C", 0.1667, 0.8333, 0.4349], ["C", 0.0, 0.0, 0.4349], ["C", 0.1667, 0.3333, 0.4349], ["C", 0.3333, 0.6667, 0.4349], ["C", 0.3333, 0.1667, 0.4349], ["C", 0.5, 0.5, 0.4349], ["C", 0.6667, 0.8333, 0.4349], ["C", 0.5, 1.0, 0.4349], ["C", 0.6667, 0.3333, 0.4349], ["C", 0.8333, 0.6667, 0.4349], ["C", 0.8333, 0.1667, 0.4349], ["Si", 1.0, 0.5, 0.392], ["Si", 0.1667, 0.8333, 0.392], ["Si", 0.0, 0.0, 0.392], ["Si", 0.1667, 0.3333, 0.392], ["Si", 0.3333, 0.6667, 0.392], ["Si", 0.3333, 0.1667, 0.392], ["Si", 0.5, 0.5, 0.392], ["Si", 0.6667, 0.8333, 0.392], ["Si", 0.5, 1.0, 0.392], ["Si", 0.6667, 0.3333, 0.392], ["Si", 0.8333, 0.6667, 0.392], ["Si", 0.8333, 0.1667, 0.392], ["C", 0.1667, 0.6667, 0.3778], ["C", 0.3333, 0.0, 0.3778], ["C", 0.1667, 0.1667, 0.3778], ["C", 0.3333, 0.5, 0.3778], ["C", 0.5, 0.8333, 0.3778], ["C", 0.5, 0.3333, 0.3778], ["C", 0.6667, 0.6667, 0.3778], ["C", 0.8333, 0.0, 0.3778], ["C", 0.6667, 0.1667, 0.3778], ["C", 0.8333, 0.5, 0.3778], ["C", 0.0, 0.8333, 0.3778], ["C", 0.0, 0.3333, 0.3778], ["H", 0.1667, 0.6667, 0.3536], ["H", 0.3333, 0.0, 0.3536], ["H", 0.1667, 0.1667, 0.3536], ["H", 0.3333, 0.5, 0.3536], ["H", 0.5, 0.8333, 0.3536], ["H", 0.5, 0.3333, 0.3536], ["H", 0.6667, 0.6667, 0.3536], ["H", 0.8333, 0.0, 0.3536], ["H", 0.6667, 0.1667, 0.3536], ["H", 0.8333, 0.5, 0.3536], ["H", 0.0, 0.8333, 0.3536], ["H", 0.0, 0.3333, 0.3536], ["Si", 0.0047, 0.5035, 0.9989], ["Si", 0.1687, 0.8362, 0.9996], ["Si", 0.0005, 0.0019, 0.0001], ["Si", 0.1653, 0.3305, 0.0005], ["Si", 0.3345, 0.6725, 0.0003], ["Si", 0.3342, 0.1674, 0.0006], ["Si", 0.4957, 0.5003, 0.0004], ["Si", 0.6679, 0.8336, 0.9998], ["Si", 0.5, 0.0036, 0.9991], ["Si", 0.6673, 0.336, 0.9995], ["Si", 0.8374, 0.6706, 0.0006], ["Si", 0.8331, 0.1704, 0.9996], ["C", 0.1679, 0.67, 0.014], ["C", 0.3341, 0.0013, 0.0142], ["C", 0.1675, 0.1663, 0.0146], ["C", 0.3307, 0.5022, 0.014], ["C", 0.5024, 0.8372, 0.0135], ["C", 0.5004, 0.3354, 0.0138], ["C", 0.6665, 0.6663, 0.014], ["C", 0.8337, 0.0024, 0.0136], ["C", 0.6663, 0.1689, 0.0137], ["C", 0.8356, 0.5018, 0.0133], ["C", 0.0028, 0.8368, 0.0142], ["C", 0.0007, 0.3349, 0.0139], ["Si", 0.1666, 0.6671, 0.0567], ["Si", 0.3333, 0.9999, 0.0568], ["Si", 0.1666, 0.1662, 0.0571], ["Si", 0.3325, 0.5004, 0.0569], ["Si", 0.5005, 0.8343, 0.0566], ["Si", 0.5003, 0.3337, 0.0568], ["Si", 0.6665, 0.6663, 0.0568], ["Si", 0.8334, 0.0005, 0.0566], ["Si", 0.6664, 0.1668, 0.0566], ["Si", 0.8337, 0.4999, 0.0565], ["Si", 0.0009, 0.8341, 0.0569], ["Si", 0.0, 0.3336, 0.0566], ["C", 0.1667, 0.5, 0.0711], ["C", 0.3333, 0.8333, 0.0711], ["C", 0.1667, 1.0, 0.0711], ["C", 0.3333, 0.3333, 0.0711], ["C", 0.5, 0.6667, 0.0711], ["C", 0.5, 0.1667, 0.0711], ["C", 0.6667, 0.5, 0.0711], ["C", 0.8333, 0.8333, 0.0711], ["C", 0.6667, 1.0, 0.0711], ["C", 0.8333, 0.3333, 0.0711], ["C", 0.0, 0.6667, 0.0711], ["C", 0.0, 0.1667, 0.0711], ["Si", 0.1667, 0.5, 0.1139], ["Si", 0.3333, 0.8333, 0.1139], ["Si", 0.1667, 1.0, 0.1139], ["Si", 0.3333, 0.3333, 0.1139], ["Si", 0.5, 0.6667, 0.1139], ["Si", 0.5, 0.1667, 0.1139], ["Si", 0.6667, 0.5, 0.1139], ["Si", 0.8333, 0.8333, 0.1139], ["Si", 0.6667, 1.0, 0.1139], ["Si", 0.8333, 0.3333, 0.1139], ["Si", 0.0, 0.6667, 0.1139], ["Si", 0.0, 0.1667, 0.1139], ["C", 0.1667, 0.6667, 0.1282], ["C", 0.3333, 0.0, 0.1282], ["C", 0.1667, 0.1667, 0.1282], ["C", 0.3333, 0.5, 0.1282], ["C", 0.5, 0.8333, 0.1282], ["C", 0.5, 0.3333, 0.1282], ["C", 0.6667, 0.6667, 0.1282], ["C", 0.8333, 0.0, 0.1282], ["C", 0.6667, 0.1667, 0.1282], ["C", 0.8333, 0.5, 0.1282], ["C", 0.0, 0.8333, 0.1282], ["C", 0.0, 0.3333, 0.1282], ["Si", 0.1667, 0.6667, 0.1709], ["Si", 0.3333, 0.0, 0.1709], ["Si", 0.1667, 0.1667, 0.1709], ["Si", 0.3333, 0.5, 0.1709], ["Si", 0.5, 0.8333, 0.1709], ["Si", 0.5, 0.3333, 0.1709], ["Si", 0.6667, 0.6667, 0.1709], ["Si", 0.8333, 0.0, 0.1709], ["Si", 0.6667, 0.1667, 0.1709], ["Si", 0.8333, 0.5, 0.1709], ["Si", 0.0, 0.8333, 0.1709], ["Si", 0.0, 0.3333, 0.1709], ["C", 1.0, 0.5, 0.185], ["C", 0.1667, 0.8333, 0.185], ["C", 0.0, 0.0, 0.185], ["C", 0.1667, 0.3333, 0.185], ["C", 0.3333, 0.6667, 0.185], ["C", 0.3333, 0.1667, 0.185], ["C", 0.5, 0.5, 0.185], ["C", 0.6667, 0.8333, 0.185], ["C", 0.5, 1.0, 0.185], ["C", 0.6667, 0.3333, 0.185], ["C", 0.8333, 0.6667, 0.185], ["C", 0.8333, 0.1667, 0.185], ["Si", 1.0, 0.5, 0.2278], ["Si", 0.1667, 0.8333, 0.2278], ["Si", 0.0, 0.0, 0.2278], ["Si", 0.1667, 0.3333, 0.2278], ["Si", 0.3333, 0.6667, 0.2278], ["Si", 0.3333, 0.1667, 0.2278], ["Si", 0.5, 0.5, 0.2278], ["Si", 0.6667, 0.8333, 0.2278], ["Si", 0.5, 1.0, 0.2278], ["Si", 0.6667, 0.3333, 0.2278], ["Si", 0.8333, 0.6667, 0.2278], ["Si", 0.8333, 0.1667, 0.2278], ["C", 0.1667, 0.6667, 0.2421], ["C", 0.3333, 0.0, 0.2421], ["C", 0.1667, 0.1667, 0.2421], ["C", 0.3333, 0.5, 0.2421], ["C", 0.5, 0.8333, 0.2421], ["C", 0.5, 0.3333, 0.2421], ["C", 0.6667, 0.6667, 0.2421], ["C", 0.8333, 0.0, 0.2421], ["C", 0.6667, 0.1667, 0.2421], ["C", 0.8333, 0.5, 0.2421], ["C", 0.0, 0.8333, 0.2421], ["C", 0.0, 0.3333, 0.2421], ["H", 0.1667, 0.6667, 0.2663], ["H", 0.3333, 0.0, 0.2663], ["H", 0.1667, 0.1667, 0.2663], ["H", 0.3333, 0.5, 0.2663], ["H", 0.5, 0.8333, 0.2663], ["H", 0.5, 0.3333, 0.2663], ["H", 0.6667, 0.6667, 0.2663], ["H", 0.8333, 0.0, 0.2663], ["H", 0.6667, 0.1667, 0.2663], ["H", 0.8333, 0.5, 0.2663], ["H", 0.0, 0.8333, 0.2663], ["H", 0.0, 0.3333, 0.2663], ["O", 0.4709, 0.0617, 0.8383], ["O", 0.1747, 0.8384, 0.9619], ["O", 0.6649, 0.3327, 0.9619], ["O", 0.3363, 0.1664, 0.9632], ["Sc", 0.3631, 0.8674, 0.6865], ["Sc", 0.7467, 0.5056, 0.8687], ["O", 0.8487, 0.6849, 0.9638], ["Sc", 0.9241, 0.9326, 0.7481], ["Y", 0.5073, 0.2811, 0.8144], ["O", 0.8797, 0.7567, 0.7771], ["O", 0.8328, 0.1711, 0.9014], ["Sc", 0.6236, 0.6228, 0.6844], ["O", 0.8545, 0.665, 0.8381], ["O", 0.8558, 0.1713, 0.8371], ["O", 0.8355, 0.6224, 0.9067], ["O", 0.84, 0.1887, 0.6564], ["O", 0.5005, 0.8969, 0.7821], ["O", 0.6502, 0.4438, 0.7778], ["Y", 0.4537, 0.4153, 0.7479], ["O", 0.6719, 0.3317, 0.6559], ["Y", 0.7548, 0.0088, 0.686], ["O", 0.4803, 0.5007, 0.9634], ["O", 0.9945, 0.4618, 0.884], ["Y", 0.6739, 0.6434, 0.8082], ["O", 0.1651, 0.7914, 0.9035], ["O", 0.3363, 0.6841, 0.8967], ["O", 0.3411, 0.6938, 0.657], ["O", 0.1622, 0.2991, 0.9044], ["O", 0.6002, 0.6479, 0.762], ["Y", 0.8247, 0.0042, 0.9324], ["O", 0.6297, 0.451, 0.7122], ["Sc", 0.4969, 0.1861, 0.933], ["O", 0.3944, 0.0345, 0.7149], ["O", 0.2828, 0.1778, 0.8425], ["Sc", 0.3373, 0.3444, 0.8732], ["O", 0.0274, 0.5061, 0.6568], ["O", 0.1643, 0.3246, 0.6575], ["O", 0.6343, 0.8134, 0.8288], ["O", 0.1938, 0.3872, 0.848], ["O", 0.467, 0.5186, 0.9024], ["Sc", 0.9773, 0.7861, 0.6864], ["Y", 0.8539, 0.4033, 0.6886], ["Y", 0.6548, 0.1516, 0.8706], ["O", 0.491, 0.475, 0.6561], ["O", 0.1866, 0.8305, 0.774], ["Y", 0.0902, 0.6026, 0.7497], ["O", 0.7388, 0.1997, 0.7819], ["O", 0.7222, 0.343, 0.8394], ["O", 0.431, 0.5592, 0.712], ["O", 0.3137, 0.2284, 0.7205], ["O", 0.1653, 0.8303, 0.6598], ["O", 0.4524, 0.0145, 0.903], ["Sc", 0.7695, 0.5991, 0.7448], ["O", 0.2764, 0.7035, 0.7199], ["O", 0.8162, 0.649, 0.6578], ["Y", 0.2663, 0.0052, 0.8749], ["O", 0.0848, 0.9405, 0.7168], ["Y", 0.5317, 0.7038, 0.8721], ["Sc", 0.0089, 0.7919, 0.9299], ["O", 0.7963, 0.9984, 0.7673], ["Y", 0.5704, 0.0808, 0.7474], ["Sc", 0.3391, 0.84, 0.9338], ["O", 0.0383, 0.4116, 0.7199], ["Sc", 0.3538, 0.9256, 0.8046], ["Y", 0.4872, 0.2371, 0.6865], ["Sc", 0.0128, 0.2884, 0.8739], ["Y", 0.4825, 0.7415, 0.7441], ["O", 0.3376, 0.6855, 0.9626], ["O", 0.8305, 0.1753, 0.9624], ["Sc", 0.2428, 0.0315, 0.7482], ["O", 0.4891, 0.0072, 0.9617], ["O", 0.103, 0.0659, 0.7734], ["Sc", 0.0147, 0.738, 0.8079], ["O", 0.0136, 0.5059, 0.962], ["O", 0.508, 0.0126, 0.6573], ["O", 0.4158, 0.1104, 0.7782], ["O", 0.6604, 0.3137, 0.9008], ["O", 0.0019, 0.0052, 0.9624], ["O", 0.0638, 0.9783, 0.9073], ["O", 0.0374, 0.334, 0.7822], ["Y", 0.2265, 0.5133, 0.6873], ["O", 0.1946, 0.8021, 0.8389], ["Y", 0.8524, 0.3631, 0.9312], ["Sc", 0.1793, 0.1554, 0.9344], ["Y", 0.6633, 0.636, 0.9342], ["Sc", 0.9126, 0.2247, 0.7465], ["Y", 0.1591, 0.2458, 0.8067], ["O", 0.6572, 0.8086, 0.6576], ["Y", 0.2988, 0.5013, 0.9342], ["O", 0.5603, 0.9107, 0.7134], ["O", 0.9793, 0.9719, 0.6582], ["O", 0.5552, 0.4873, 0.8485], ["Y", 0.1356, 0.1441, 0.6878], ["O", 0.6936, 0.8167, 0.903], ["O", 0.9778, 0.5513, 0.7935], ["Sc", 0.8764, 0.3454, 0.8093], ["O", 0.3503, 0.2021, 0.9043], ["O", 0.6744, 0.8285, 0.9628], ["O", 0.1685, 0.3166, 0.9635], ["O", 0.7479, 0.2079, 0.7169], ["Sc", 0.7082, 0.0021, 0.8052], ["O", 0.3716, 0.3739, 0.7927], ["O", 0.9467, 0.0993, 0.7168], ["Sc", 0.1616, 0.655, 0.8738], ["O", 0.7934, 0.7684, 0.7134], ["O", 0.3114, 0.1551, 0.6561], ["O", 0.9391, 0.6131, 0.7183]]}, "definitions": "The barrier for holes is the channel's valence edge less the insulator's, and that for electrons is the insulator's conduction edge less the channel's. By our own rule, the glass's valence edge passes over one filled level for every 20 anions, which in oxides usually puts it 0.2 to 0.7 eV under the highest, and with nitrogen can put it further. Its conduction edge passes over up to as many empty levels that are spread over fewer than ten atoms.", "run_times": ["r²SCAN and HSE06 on the channel's crystal (8 atoms): 8 s on 16 vCPUs (Intel Xeon).", "melt, quench and vibrations of the glass with PET-MAD, 6 runs (100 atoms): 1,968 to 2,043 s each on 4 vCPUs (AMD EPYC).", "r²SCAN relaxation of the glass in the DFT code, 6 runs (100 atoms): 74 to 296 s each on 16 vCPUs (AMD EPYC).", "levels of the glass in the DFT code, once with HSE06 and twice with dielectric-dependent PBE0, 6 runs (100 atoms): 212 to 437 s each on 16 vCPUs (AMD EPYC, Intel Xeon).", "melt and quench of the insulator on the channel with PET-MAD, 10 runs (275 atoms): 1,069 to 1,766 s each on 16 vCPUs (AMD EPYC).", "r²SCAN relaxation of the stack in the DFT code, 10 runs (371 atoms): 182 to 312 s each on 16 vCPUs (AMD EPYC, Intel Xeon)."]}